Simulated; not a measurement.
{"formula": "BaNi3Sn2", "space_group": "P6_3/mmc", "property": "band gap", "method": {"name": "HSE06, without phonons or spin–orbit coupling", "program": "dft", "known_error": "In our tests HSE06 closed several narrow gaps, of up to 0.3 eV, and an optical one of 0.75 eV. A zero can also be false where the real crystal has a lower symmetry."}, "structure": {"cell": {"a": 4.223, "c": 16.15}, "sites": [["Ba", "2b", 0, 0, 0.25], ["Ni", "2a", 0, 0, 0], ["Ni", "4f", "1/3", "2/3", 0.0577], ["Sn", "4f", "1/3", "2/3", 0.5965]], "relaxed_in": "r²SCAN", "starting_structure": "a guess, made by putting other elements into a known structure and scaling its cell"}, "values": {"band_gap_eV": 0.0, "band_gap_with_spin_orbit_eV": null}, "ground_state": {"method": "r²SCAN", "program": "dft", "energy_above_hull_meV_per_atom": 77, "band_gap_eV": 0.0, "band_gap_with_spin_orbit_eV": 0.0, "magnetic_order": "none"}, "notes_on_the_results": {"notes": ["HSE06 with spin–orbit coupling wasn't run, since so plain a metal would have no gap with it either."]}, "run_times": {"this_property": ["HSE06 single point with band energies (12 atoms, 98 k-points, bands at 8 k-points): 83 s on 16 vCPUs (Intel Xeon)."]}}